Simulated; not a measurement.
{"formula": "Ba2AuIn12", "space_group": "P4/nbm", "property": "electric field gradients and quadrupole couplings", "method": {"name": "r²SCAN", "program": "dft", "known_error": "In our tests on 74 crystals, 83 quadrupole couplings of various elements lay typically 10% from the measured ones, and within 25% four times in five, though small ones can be far off."}, "notes": ["Spin–orbit coupling is left out, which can move the gradients at and beside Au and In. In our tests it moved some heavy elements' by next to nothing, and Bi's in Bi₂Se₃ by over half."], "caution": "Some of these results are doubtful; see the notes after them.", "structure": {"origin_choice": 2, "cell": {"a": 6.914, "c": 17.814}, "sites": [["Ba", "4h", 0.75, 0.25, 0.2462], ["Au", "2c", 0.75, 0.25, 0], ["In", "4g", 0.25, 0.25, 0.1805], ["In", "4g", 0.25, 0.25, 0.341], ["In", "8m", 0, 1, 0.0856], ["In", "8m", 0.0724, 0.9276, 0.4291]], "relaxed_in": "r²SCAN", "starting_structure": "a calculated one from the Alexandria database"}, "values": {"sites": null}, "ground_state": {"method": "r²SCAN", "program": "dft", "energy_above_hull_meV_per_atom": 14, "magnetic_order": "none"}, "notes_on_the_results": {"notes": ["The gradients are for atoms at rest. Vzz is the tensor's principal value of largest size, in 10²¹ V/m², and η its asymmetry. C_Q is the size of eQVzz/h, for ¹⁹⁷Au, which has spin 3/2 and Q = +547 mb (Stone, IAEA, INDC(NDS)-0833, 2021). A site's number counts its element's sites in the structure's order. None is given as a value, since a gradient at Au didn't settle.", "The gradient at Au didn't settle, since its Vzz of about +2.29 changes by 1.23 on a coarser mesh of k-points.", "Vzz at other sites: Ba −1.27, In1 −2.86, In2 +0.04, In3 +7.21, In4 −15.0. Vzz at In2 is unsure, since it changes much with the k-points.", "At another element's site that isn't called unsure, a coarser mesh of k-points may change the gradient by up to a quarter, or by 0.04 × 10²¹ V/m² where it is small."]}, "run_times": {"this_property": ["r²SCAN single point with electric field gradients, 2 runs (30 atoms, 800 eV cutoff): 2.1 min (72 k-points) and 2.8 min (128 k-points) on 16 vCPUs (Intel Xeon)."]}}